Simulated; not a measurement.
{"formula": "Ba8Au5F", "space_group": "I-4", "property": "Bader charges", "method": {"name": "r²SCAN, with Bader's analysis of the density", "program": "our DFT code", "known_error": "In our tests on over 100 crystals, our DFT code's and VASP's mean charges of an element differed by 0.01 e in the median, and by about 0.3 e at most, in perchlorates, where our DFT code's match a calculation with all the electrons."}, "notes": ["Sites are numbered by element in the order of the structure's list, and are given only where an element's atoms differ by 0.05 e or more.", "A Bader charge is not an oxidation state: in a salt it's usually smaller, and in an alloy it also counts how the atoms share the space.", "Our own script averages the atoms' charges, and gives any maximum of the density on a bond between two like atoms of a non-metal or metalloid to those atoms.", "Electrons between the atoms, as in an electride, count as an atom's unless the density has a maximum there.", "The values leave out spin–orbit coupling."], "values": {"mean_charges_e": {"Ba": 1.13, "Au": -1.63, "F": -0.93}, "charges_of_unlike_sites_e": {"Ba1": 1.2, "Ba2": 1.07, "Au1": -1.33, "Au2": -1.7}, "mean_basin_volumes_Å3": {"Ba": 37.9, "Au": 53.2, "F": 19.7}}, "structure": {"cell": {"a": 11.05, "c": 9.647}, "sites": [["Ba", "8g", 0.0412, 0.2676, 0.3512], ["Ba", "8g", 0.0528, 0.2534, 0.8642], ["Au", "2a", 0, 0, 0], ["Au", "8g", 0.2424, 0.2529, 0.6072], ["F", "2c", 0, 0.5, 0.25]], "relaxed_in": "r²SCAN", "starting_structure": "a calculated one from the Alexandria database"}, "ground_state": {"method": "r²SCAN", "program": "our DFT code", "energy_above_hull_meV_per_atom": 95, "magnetic_order": "none"}, "run_times": {"this_property": ["Our DFT code, r²SCAN single point with Bader charges (14 atoms, 192 k-points): 43 s on 16 vCPUs (Intel Xeon)."]}}